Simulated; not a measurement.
{"formula": "YHfPd2", "space_group": "P4/mmm", "property": "optical response and colour of a metal", "method": {"name": "r²SCAN", "program": "dft", "known_error": "In our tests on 21 metals, its reflectance near 633 nm missed the measured one by 4 percentage points in the median, but by 19 to 28 in copper, TiN and AuAl₂, and in an earlier test by 38 in VN."}, "notes": ["The spectrum is that of independent particles, without local fields or spin–orbit coupling. The free electrons' damping isn't calculated, but taken as 0.1 eV. The transitions between bands are smeared by 0.1 eV, and their lifetimes, which would smooth peaks and dips, are left out.", "A reflectance is a flat surface's at normal incidence, and the colour is that of its mirror reflection in daylight. They and ε are means over polarisations. The film is free-standing and has that mean ε, and the sunlight is AM1.5G. The sphere is far smaller than the wavelength, and a value for a range is a mean over photon energy.", "The lowest plasmon is taken as the first energy at which ε₁ rises through zero with an ε₂ under 2, or under 5 if that zero is sharp. The strongest peak of energy loss can lie far higher. Over 8 eV ε₁ often grazes zero, so the plasmon can be many eV wide, and another zero could have counted. Its energy hasn't been tested against measurement."], "structure": {"cell": {"a": 3.352, "c": 7.103}, "sites": [["Y", "1a", 0, 0, 0], ["Hf", "1b", 0, 0, 0.5], ["Pd", "2h", 0.5, 0.5, 0.2897]], "relaxed_in": "r²SCAN", "starting_structure": "a calculated one from the Alexandria database"}, "values": {"unscreened_plasma_energy_of_free_electrons_eV": 5.13, "least_unscreened_plasma_energy_over_polarisations_eV": 3.9, "polarisation_of_plasmon_and_onset": "across c", "lowest_plasmon_eV": 11.43, "interband_onset_eV": null, "reflectance_percent": {"450 nm": 33, "550 nm": 44, "633 nm": 56, "650 nm": 57}, "permittivity_at_633_nm": {"ε1": -5.0, "ε2": 9.7}, "interband_ε2": {"0.5 eV": 53, "0.75 eV": 27, "1 eV": 16, "1.25 eV": 16, "1.5 eV": 14, "2 eV": 9.0, "3 eV": 5.8, "5 eV": 12}, "plasmonic_quality_−ε1/ε2_at_633_nm": 0.52, "colour_CIELAB": {"L*": 73, "a*": 6, "b*": 15, "C*": 16}, "sunlight_absorbed_by_an_opaque_piece_percent": 41, "daylight_through_a_10_nm_film_percent": 47, "width_of_hyperbolic_range_eV": 0.0, "absorption_of_a_small_sphere_in_water_um2_per_um3": {"400 to 700 nm": 28, "700 to 1350 nm": 6.9}, "mean_interband_ε2_from_800_to_2500_nm": 23}, "ground_state": {"method": "r²SCAN", "program": "dft", "energy_above_hull_meV_per_atom": 51, "magnetic_order": "none"}, "notes_on_the_results": {"notes": ["The free electrons' plasma energy is 5.13 eV (5.6 across c and 3.9 along c). The plasmon is given for light polarised across c, where the crystal conducts best. That polarisation's ε₁ first rises through zero at 2.43 eV, but with an ε₂ of 6.8 that is too damped to count as a plasmon. The lowest zero that is sharp, or has little loss, is the plasmon at 11.43 eV.", "Up to 8 eV, the mean ε₂ of the transitions between bands has a local peak of 13 at 4.8 eV. For light polarised across c, the ε₂ of the transitions between bands is already over 1 at 0.3 eV, the lowest energy that is looked at, so no onset is given. A clear window, in which it stays under 1 just above the plasmon, is looked for only where the plasmon lies under 5 eV.", "Between 0.5 and 5 eV, a small sphere of it in water absorbs with its most prominent peak at 2.72 eV, where its cross-section for each volume is 32 μm² per μm³ and ε is 0.31 + 6.4i for the polarisation that absorbs most. The sphere's plasmon needs ε₁ near −3.5 and a small ε₂.", "From 4.96 eV to 5.57 eV, ε₁ is negative for one polarisation and positive for another, and that is the widest of several such stretches. But to count as hyperbolic it has to be larger in size than ε₂ in both, and no such range is 0.05 eV wide. Within that stretch it comes nearest at 5.16 eV, where ε is −2.0 + 10i across c and 2.4 + 11i along c."]}, "run_times": {"this_property": ["r²SCAN single point with independent-particle optics (4 atoms, 726 k-points, 363-point k-mesh for the optics, 83 bands, k·p interpolation between the k-points): 40 s on 4 vCPUs (Intel Xeon)."]}}